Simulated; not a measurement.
{"formula": "Ca2SnO4", "space_group": "Imma", "property": "band gap", "method": {"name": "HSE06, without phonons or spin–orbit coupling, but for the values that name the coupling", "program": "dft", "known_error": "In our tests on 31 oxides and halides of Zn, Cd, Ga, In, Ge, Sn or Sb, HSE06's gap was nearly always narrower than the measured one, by 0.55 eV on average."}, "notes": ["The change that spin–orbit coupling makes to the gap is from HSE06 made self-consistent with it.", "Coordinates of k are in the reciprocal axes of the conventional cell."], "structure": {"cell": {"a": 6.474, "b": 6.645, "c": 9.523}, "sites": [["Ca", "4a", 0, 0, 0], ["Ca", "4e", 0, 0.25, 0.6114], ["Sn", "4c", 0.25, 0.25, 0.25], ["O", "8h", 0, 0.0373, 0.2486], ["O", "8i", 0.24, 0.25, 0.0364]], "relaxed_in": "r²SCAN", "starting_structure": "a guess, made by putting other elements into another crystal's structure, and relaxing or resizing it with learned potentials"}, "values": {"band_gap_eV": 3.74, "gap_type": "indirect", "valence_top_at": "zone-boundary point k = (0, 0, 1)", "conduction_bottom_at": "Γ", "least_direct_gap_eV": 4.21, "least_direct_gap_at": "Γ", "band_gap_with_spin_orbit_eV": 3.74, "least_direct_gap_with_spin_orbit_eV": 4.2}, "measured": ["Measured on Ca2SnO4 (Pbam): band gap 5.05 eV."], "ground_state": {"method": "r²SCAN", "program": "dft", "energy_above_hull_meV_per_atom": 77, "band_gap_eV": 2.7, "band_gap_with_spin_orbit_eV": 2.7, "magnetic_order": "none"}, "notes_on_the_results": {"notes": ["The remaining notes are on the crystal's structure and ground state.", "The crystal lies 77 meV per atom above another structure of this formula, a measured one (COD 1529022) in space group Pbam."]}, "run_times": {"this_property": ["HSE06 single point with band energies (14 atoms, 48 k-points, bands at 4 k-points): 23 s on 16 vCPUs (AMD EPYC).", "HSE06 single point (14 atoms, 16 k-points): 8 s on 16 vCPUs (AMD EPYC).", "HSE06+SOC single point (14 atoms, 16 k-points): 34 s on 16 vCPUs (AMD EPYC).", "Together these used 17 vCPU-minutes."]}}